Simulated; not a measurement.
{"material": "amorphous Zr₆₁Al₃₉ oxide", "nominal_atomic_percent": {"Al": 13.9, "O": 64.35, "Zr": 21.75}, "how_its_cells_were_made": "The learned potential PET-MAD-S 1.6 cooled 6 melts of about 101 atoms (starting temperature 3600 to 4100 K) at 78 to 91 K/ps, with its pressure corrected to DFT's, to 45% of their starting temperature, and then to 300 K in a few ps. VASP, in r²SCAN+rVV10 without spin, then relaxed each glass's atoms and volume at 0 K. Springs kept the hot anions from pairing. So fast a quench leaves more disorder than a real glass has, and the composition may really crystallise or unmix.", "cell": "Number 4 of 6. One cell's values scatter about the glass's.", "atoms_in_the_cell": {"Al": 14, "O": 65, "Zr": 22}, "structure": {"method": "A learned potential's quench, last relaxed in r²SCAN+rVV10 by our DFT code.", "cubic_cell_side_angstrom": 10.538, "positions_angstrom": {"Al": [[3.8, 6.76, 4.39], [1.0, 9.07, 1.53], [1.77, 4.85, 8.05], [4.13, 4.29, 6.33], [2.4, 2.57, 4.24], [8.1, 6.56, 8.73], [9.26, 4.03, 0.4], [5.71, 1.18, 8.69], [6.18, 9.0, 7.33], [2.99, 8.89, 8.13], [0.04, 6.09, 2.43], [6.8, 9.28, 10.26], [10.42, 2.34, 8.56], [0.98, 6.9, 5.7]], "O": [[6.2, 7.57, 2.4], [1.19, 0.44, 1.32], [4.25, 6.92, 10.04], [8.94, 10.28, 7.41], [7.81, 0.05, 0.37], [1.67, 7.79, 8.5], [9.23, 1.82, 2.11], [9.18, 2.66, 7.34], [3.54, 2.65, 6.51], [5.35, 9.4, 0.71], [9.17, 5.67, 10.09], [1.48, 5.14, 9.74], [10.32, 2.68, 10.29], [1.33, 3.73, 4.98], [4.19, 2.62, 4.1], [6.64, 9.96, 5.92], [6.76, 1.77, 7.25], [0.05, 8.37, 5.92], [9.56, 2.29, 4.71], [7.86, 7.75, 4.77], [0.71, 5.61, 6.86], [6.93, 1.98, 4.69], [2.59, 7.5, 5.48], [3.77, 5.03, 4.81], [3.96, 8.41, 3.53], [4.54, 8.29, 7.59], [0.84, 7.25, 1.34], [1.16, 9.25, 3.41], [0.49, 0.72, 8.61], [7.43, 7.66, 10.21], [3.43, 5.23, 7.65], [2.11, 9.93, 6.93], [9.03, 7.01, 2.42], [4.48, 0.68, 7.52], [4.3, 0.61, 2.31], [4.42, 10.33, 4.93], [7.05, 10.1, 3.14], [8.37, 5.28, 7.25], [1.78, 0.96, 4.66], [8.81, 4.76, 4.69], [1.21, 3.18, 7.77], [5.73, 5.28, 1.28], [6.31, 2.73, 2.08], [2.56, 2.07, 9.95], [3.8, 3.67, 1.14], [8.22, 4.49, 1.76], [6.59, 5.38, 9.24], [3.08, 10.19, 9.28], [5.84, 4.68, 6.68], [6.43, 10.01, 8.73], [6.49, 4.74, 3.92], [3.64, 6.1, 2.67], [5.31, 1.35, 10.46], [0.06, 9.16, 10.26], [6.86, 7.35, 7.55], [0.21, 4.61, 1.52], [9.43, 10.35, 4.62], [7.81, 3.22, 9.96], [9.56, 7.59, 8.46], [5.42, 7.04, 5.18], [9.79, 9.71, 2.12], [0.33, 6.57, 4.1], [5.38, 3.09, 8.79], [2.75, 8.95, 1.11], [1.71, 2.6, 2.59]], "Zr": [[1.83, 3.47, 0.79], [7.27, 3.68, 8.01], [0.12, 0.88, 3.31], [0.39, 6.95, 9.9], [4.72, 4.33, 3.0], [5.15, 1.45, 5.66], [8.33, 0.92, 5.95], [2.58, 1.32, 8.02], [7.19, 5.96, 5.52], [9.57, 8.43, 3.94], [7.45, 6.41, 1.33], [3.31, 0.36, 0.63], [5.02, 6.39, 8.36], [9.77, 0.43, 0.42], [8.03, 3.25, 3.41], [5.79, 3.56, 0.17], [4.29, 7.64, 1.41], [0.01, 9.27, 7.82], [5.97, 8.83, 4.17], [10.22, 3.96, 5.9], [6.19, 0.69, 1.8], [2.57, 9.54, 4.82]]}}, "density": {"method": "The volume that VASP's r²SCAN+rVV10 gave after the learned potential's quench.", "known_error": "It was 4% from the measured density (root mean square) in 45 oxide glasses and dense films.", "g_per_cm3": 4.86}, "thermal_conductivity": {"method": "Calculated by the harmonic theory of Allen and Feldman, in r²SCAN+rVV10 without spin, by our plane-wave PAW DFT code. That relaxed the cell's atoms again at its volume, to 0.003 eV/Å, and found its force constants by perturbation theory, at 500 eV and Γ. They were interpolated to 4×4×4 wavevectors, with the long-ranged forces of the Born charges. A mode's diffusivity sums its couplings to the others by the heat flux, and we gave that sum's delta function a Gaussian's standard deviation of 1.3 meV, which is four spacings of the lower half of the modes. The modes have Bose–Einstein statistics, and the structure is frozen at every temperature. Anharmonicity, the long free paths of sound waves, any electrons' heat and a film's interfaces are left out.", "known_error": "It usually reads low, and it failed its check on films. For about 55 bulk oxide glasses at room temperature, it gave a median 0.8 of the measured value, and 0.65 to 1.1 for eight in ten. About a quarter of those were measured as diffusivities, which we multiplied by our own heat capacities. For 19 oxide and nitride films the median was 0.8 too, but that range was 0.5 to 1.6, and it predicted the changes between one laboratory's films no better than assuming none. In–Zn and In–Ga–Zn oxides read 0.45 to 0.75, and no oxide of Hf or Zr could be checked. Other temperatures are nearly unchecked, and the cold values can be much lower still, as Si₃N₄'s was at 100 K.", "at_300_k_w_per_m_k": 1.1, "along_x_y_and_z_at_300_k_w_per_m_k": [1.01, 1.16, 1.14], "by_temperature_w_per_m_k": {"100 K": 0.478, "150 K": 0.713, "200 K": 0.888, "250 K": 1.01, "300 K": 1.1, "400 K": 1.22, "500 K": 1.28, "600 K": 1.32}}, "dielectric_response": {"method": "Perturbation theory in r²SCAN+rVV10 by our DFT code, on a shifted 2×2×2 mesh, with the ions' part from the harmonic modes at Γ. One soft mode can dominate that part in a cell.", "known_error": "These weren't themselves checked against measurements. In 356 oxide cells both constants were a median 2% above those of a method in VASP, whose static constant erred by about 25% against measured oxides. That one was 1.6 to 1.8 times too high for five of nine films with much La or Zr, and only 0.4 to 0.6 of the four highest measured constants, those of Nb₂O₅, SrTa₂O₆, LaLuO₃ and a bismuth borate.", "electronic_dielectric_constant": 4.16, "static_dielectric_constant": 18.5, "mean_born_charges_e": {"Al": 2.95, "O": -2.33, "Zr": 5.02}}, "run_times": ["r²SCAN+rVV10 relaxation, perturbation theory with a field and Allen–Feldman sums in our DFT code (101 atoms): 528 s on 16 vCPUs (AMD EPYC)."]}